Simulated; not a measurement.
{"formula": "Sr3Ta2O8", "space_group": "C2/c", "property": "Seebeck coefficient against doping and temperature", "of": {"carriers": "electrons"}, "method": {"name": "Boltzmann equation at a constant relaxation time, on HSE06's bands with spin–orbit coupling, as our own script fitted them to its levels and r²SCAN's", "program": "The DFT code and BoltzTraP2 26.3.1", "known_error": "In our only tests with gaps over 1 eV in r²SCAN, on three oxides and TiCoSb, whose gaps reach 2.2 eV, it fell short of all 14 measured coefficients, typically by a third. Our checks add no k-points between the lines that a note describes, so a value can occasionally be off by several times what they show, above all where many bands cross near an edge, as in a supercell."}, "notes": ["Each mass is that of one parabolic band with as many electrons and the same conductivity or Seebeck coefficient.", "The values without an axis are for grains of all orientations side by side. In so low a symmetry the axes are the conductivity's principal ones, which are found anew at each doping and temperature.", "While one sign of carrier conducts, the coefficient depends on how the relaxation time changes with energy, and not on its length. The second set of values has scattering in proportion to the density of states, which in doped crystals missed measurements by more, nearly always falling short, and sometimes had the wrong sign.", "The highest power factor is sought among the dopings of 10¹⁷ to 10²¹ per cm³ that give the coefficient the carriers' own sign, and leave the Fermi level within 0.5 eV of the gap.", "Doping only moves the Fermi level in the static crystal's bands, which is crude at 10²¹ per cm³. Phonon drag and polarons are left out, and whether the crystal can be so doped or so heated isn't calculated.", "The remaining notes are on the crystal's structure and ground state.", "In a wide-gap oxide of Ti, V, Nb, Ta, Mo or W, the gap in r²SCAN is typically 0 to 15% below the measured edge of absorption, by our tests."], "structure": {"cell": {"a": 9.884, "b": 9.082, "c": 9.61, "beta": 112.72}, "sites": [["Sr", "4e", 0, 0.2393, 0.25], ["Sr", "8f", 0.1845, 0.0534, 0.0027], ["Ta", "8f", 0.0668, 0.357, 0.6228], ["O", "8f", 0.0467, 0.4499, 0.4134], ["O", "8f", 0.0552, 0.1774, 0.5208], ["O", "8f", 0.1199, 0.2914, 0.8459], ["O", "8f", 0.2311, 0.0886, 0.297]], "relaxed_in": "r²SCAN", "starting_structure": "a calculated one from the Alexandria database"}, "values": {"net_doping_per_cm3": [1e+18, 1e+19, 1e+20, 1e+21], "seebeck_coefficient_microvolt_per_K": {"300 K": [-668, -470, -276, -105], "600 K": [-746, -548, -350, -157], "900 K": [-781, -582, -384, -187]}, "seebeck_coefficient_with_scattering_by_density_of_states_microvolt_per_K": {"300 K": [-603, -405, -212, -64], "600 K": [-707, -509, -312, -136], "900 K": [-757, -559, -361, -171]}, "seebeck_coefficient_by_axis_microvolt_per_K": {"best conducting": {"300 K": [-685, -487, -293, -116], "600 K": [-745, -546, -348, -148], "900 K": [-767, -569, -370, -167]}, "second": {"300 K": [-640, -442, -247, -86], "600 K": [-776, -578, -381, -198], "900 K": [-819, -620, -422, -227]}, "third": {"300 K": [-670, -472, -278, -99], "600 K": [-715, -517, -319, -127], "900 K": [-756, -558, -360, -166]}}, "conductivity_over_relaxation_time_1e18_per_ohm_m_s": {"300 K": [0.0091, 0.09, 0.87, 6.6], "600 K": [0.006, 0.06, 0.59, 5.1], "900 K": [0.0047, 0.047, 0.46, 4.2]}, "conductivity_over_relaxation_time_by_axis_1e18_per_ohm_m_s": {"best conducting": {"300 K": [0.013, 0.13, 1.3, 11], "600 K": [0.0092, 0.092, 0.91, 7.9], "900 K": [0.0069, 0.069, 0.68, 6.0]}, "second": {"300 K": [0.0082, 0.082, 0.77, 4.6], "600 K": [0.0046, 0.046, 0.46, 4.2], "900 K": [0.0043, 0.043, 0.43, 4.2]}, "third": {"300 K": [0.0062, 0.062, 0.59, 4.4], "600 K": [0.0042, 0.042, 0.41, 3.1], "900 K": [0.0029, 0.029, 0.28, 2.4]}}, "fermi_level_above_the_conduction_band_bottom_eV": {"300 K": [-0.14, -0.08, -0.02, 0.06], "600 K": [-0.34, -0.22, -0.1, 0.03], "900 K": [-0.56, -0.38, -0.2, -0.01]}, "conductivity_mass_in_electron_masses": {"300 K": [3.1, 3.1, 3.2, 4.3], "600 K": [4.7, 4.7, 4.8, 5.5], "900 K": [6.0, 6.0, 6.1, 6.7]}, "seebeck_mass_in_electron_masses": {"300 K": [3.9, 3.9, 3.9, 3.8], "600 K": [3.5, 3.5, 3.5, 3.3], "900 K": [3.1, 3.1, 3.1, 2.9]}, "highest_power_factor_over_relaxation_time_1e10_W_per_m_K2_s": {"300 K": 8.9, "600 K": 13, "900 K": 15}, "doping_at_that_power_factor_per_cm3": {"300 K": 4e+20, "600 K": 7e+20, "900 K": 1e+21}, "seebeck_coefficient_at_that_power_factor_microvolt_per_K": {"300 K": -168, "600 K": -186, "900 K": -190}, "gap_of_these_bands_eV": 5.6}, "ground_state": {"method": "r²SCAN", "program": "dft", "energy_above_hull_meV_per_atom": 68, "magnetic_order": "none"}, "notes_on_the_results": {"notes": ["The bands are r²SCAN's, corrected by a fit to HSE06's own levels at 34 k-points. Near the edges the fit misses a point that is left out of it by about 2 meV, on average.", "The bands have a gap of 5.60 eV, against a gap of 4.45 eV in r²SCAN with spin–orbit coupling.", "Within 0.3 eV of their bottom, the conduction bands have minima at a point near k = (0, 0.43, 0) (2 valleys), at a point near k = (0, 0.53, 0.5) (2 valleys, 0.14 eV higher) and at Γ (one valley, 0.22 eV higher). Here k is in the reciprocal axes of the conventional cell. Valleys with a barrier of under 15 meV between them count as one. Where two bands cross, the interpolation can make the crossing look like a valley.", "The sums count the calculated bands' states within 1.2 eV of the band edges, with BoltzTraP2's limit on the Fermi function's argument (fd._FD_XMAX) set to 60. For the second set, our script finds the mean squared velocity at each energy in bins of 0.005 meV, on up to eight randomly shifted k-meshes.", "BoltzTraP2 interpolated the bands from 418 k-points that symmetry leaves distinct, and misses further points near the edges by about 1 meV. The crystal's lattice planes lie up to 8.9 Å apart, so each k-point near a band edge was put on a line of 12 across the zone, at right angles to those planes. As a check, the sums were repeated with lines of half as many, and with a Fourier series that is smoother from one line to the next, each time with other random shifts. That changes the given tables of Seebeck coefficients and conductivities by 3% or less, with a coefficient's size taken as at least 86 μV/K and at most 500."]}, "run_times": {"this_property": ["r²SCAN+SOC single point with band energies, 5 runs (26 atoms, 30 k-points): from 21 s (bands at 4 k-points) to 94 s (bands at 65 k-points) on 16 vCPUs (AMD EPYC), summing to 4.7 min.", "Gaussian-process model of a hybrid's correction to the bands, 3 runs: 1 to 2 s each on 4 vCPUs (AMD EPYC), summing to 5 s.", "HSE06+SOC single point with band energies, 3 runs (26 atoms, 9 k-points, light settings): from 91 s (bands at 9 k-points) to 1.8 min (bands at 12 k-points) on 32 vCPUs (AMD EPYC), summing to 5.0 min.", "r²SCAN+SOC single point with band energies, 5 runs (26 atoms, 30 k-points): from 58 s to 2.6 min (both of those: bands at 57 k-points) on 16 vCPUs (Intel Xeon), summing to 8.4 min.", "BoltzTraP2, band interpolation and Boltzmann transport, 3 runs (26 atoms, 25 bands): from 30 s to 34 s (both of those: 418 irreducible k-points) on 4 vCPUs (Intel Xeon), summing to 97 s.", "BoltzTraP2, band interpolation and search for valleys (26 atoms, 25 bands, 136 irreducible k-points): 3 s on 4 vCPUs (Intel Xeon).", "Together these used 6.3 vCPU-hours."]}}